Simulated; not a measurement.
{"formula": "C10H24Br6Ga2P2", "space_group": "P-1", "property": "band gap", "method": {"name": "HSE06, without phonons or spin–orbit coupling, but for the values that name the coupling", "program": "dft", "known_error": "In our tests on crystals of molecules or rare-gas atoms, HSE06's gap was 2 to 4.6 eV narrower than our G₀W₀'s and 3.8 narrower than one measured band gap, though 0.3 above one edge of absorption."}, "notes": ["Coordinates of k are in the reciprocal axes of the conventional cell."], "values": {"band_gap_eV": 5.36, "gap_type": "direct", "valence_top_at": "zone-boundary point k = (0, 0.5, 0)", "conduction_bottom_at": "zone-boundary point k = (0, 0.5, 0)", "least_direct_gap_eV": 5.36, "band_gap_with_spin_orbit_eV": 5.3}, "structure": {"cell": {"a": 7.219, "b": 7.414, "c": 10.694, "alpha": 85.33, "beta": 88.46, "gamma": 80.19}, "sites": [["Ga", "2i", 0.1707, 0.2834, 0.2641], ["C", "2i", 0.0504, 0.0601, 0.8284], ["C", "2i", 0.0519, 0.0209, 0.5573], ["C", "2i", 0.2153, 0.9075, 0.8631], ["C", "2i", 0.2933, 0.8105, 0.3214], ["C", "2i", 0.4102, 0.7751, 0.2022], ["P", "2i", 0.0893, 0.9891, 0.2991], ["H", "2i", 0.0469, 0.9161, 0.0923], ["H", "2i", 0.0883, 0.159, 0.546], ["H", "2i", 0.097, 0.1909, 0.8014], ["H", "2i", 0.1819, 0.9226, 0.5733], ["H", "2i", 0.1685, 0.7794, 0.8969], ["H", "2i", 0.2443, 0.6863, 0.362], ["H", "2i", 0.2954, 0.9499, 0.9375], ["H", "2i", 0.3113, 0.878, 0.7841], ["H", "2i", 0.3347, 0.7162, 0.133], ["H", "2i", 0.3776, 0.8553, 0.3926], ["H", "2i", 0.4521, 0.9008, 0.1587], ["H", "2i", 0.4625, 0.3233, 0.7749], ["Br", "2i", 0.0974, 0.5229, 0.6685], ["Br", "2i", 0.2512, 0.3402, 0.0547], ["Br", "2i", 0.4215, 0.2941, 0.3958]], "relaxed_in": "r²SCAN+rVV10", "starting_structure": "a measured one from the Crystallography Open Database"}, "ground_state": {"method": "r²SCAN+rVV10", "program": "dft", "energy_above_hull_meV_per_atom": 3, "band_gap_eV": 4.58, "magnetic_order": "none"}, "notes_on_the_results": {"notes": ["The gap with spin–orbit coupling is HSE06's, less the 0.06 eV that the coupling takes from the gap in r²SCAN on this structure."]}, "run_times": {"this_property": ["HSE06 single point with band energies (44 atoms, 12 k-points, bands at 6 k-points): 21 s on 16 vCPUs (AMD EPYC).", "r²SCAN single point, 2 runs (44 atoms): 7 s (18 k-points) and 13 s (75 k-points) on 16 vCPUs (AMD EPYC).", "r²SCAN single point with band energies, 3 runs (44 atoms, 18 k-points): from 12 s (bands at 15 k-points) to 23 s (bands at 89 k-points) on 16 vCPUs (AMD EPYC), summing to 48 s.", "r²SCAN+SOC single point with band energies (44 atoms, 18 k-points, with a search for the band edges over many further k-points): 16 s on 16 vCPUs (AMD EPYC).", "Together these used 28 vCPU-minutes.", "Of these, the runs added for a study of the band edges with spin–orbit coupling (methods run: r²SCAN, r²SCAN+SOC) used 22 vCPU-minutes.", "A calculation may also rest on runs that weren't added for it."]}}